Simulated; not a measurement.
{"formula": "K6Hg3F14", "space_group": "P3", "property": "magnetic ground state among collinear orders", "method": {"name": "r²SCAN", "program": "dft", "known_error": "On insulators without a U in our tests, it told rightly whether a magnet has a net moment or is an antiferromagnet in 124 of 135, missed measured ordered moments by 0.4 μB on average, and gave an order to 9 of 22 that really have none. Its competing phases and elements may have used any of our builds. Put on one zero, their energies agreed within 0.13 meV per atom in nine of ten, but about one magnetic run in fifty ended in another state."}, "notes": ["The moments are spins alone, and a site's is that within a sphere whose radius is about 0.4 of its atom's shortest bond.", "A label such as Hg3 counts that element's sites, in the structure's order.", "The values with spin–orbit coupling rest on a further run, with no atom moved and the spins started along c. All the others leave it out."], "caution": "Some of these results are doubtful; see the notes after them.", "values": {"magnetic_order": "ferromagnetic", "kind_of_order_is_decided_in_this_method": false, "net_moment_μB_per_formula_unit": 2.0, "magnetisation_T": 0.052, "site_moments_μB": {"Hg3": 0.56, "F5": 0.23, "F6": 0.23}, "with_spin_orbit": {"sizes_of_spin_moments_μB": {"Hg": {"from": 0.0, "to": 0.56}, "F": {"from": 0.0, "to": 0.23}}, "net_spin_moment_μB_per_formula_unit": 1.96}, "without_it_on_the_same_k_points": {"sizes_of_spin_moments_μB": {"Hg": {"from": 0.0, "to": 0.56}, "F": {"from": 0.0, "to": 0.23}}, "net_spin_moment_μB_per_formula_unit": 2.0}, "list_of_orders": [{"order": "parallel spins", "energy_meV_per_magnetic_atom": 0}, {"order": "spins opposed in all of the Hg3–Hg3 pairs at 6.14 Å and none at 9.15 Å", "energy_meV_per_magnetic_atom": 0.0}, {"order": "spins opposed in none of the Hg3–Hg3 pairs at 6.14 Å and 2/3 at 9.15 Å", "energy_meV_per_magnetic_atom": 0.1}, {"order": "spins opposed in all of the Hg3–Hg3 pairs at 6.14 Å and 2/3 at 9.15 Å", "energy_meV_per_magnetic_atom": 0.1}]}, "structure": {"cell": {"a": 9.155, "c": 6.141}, "sites": [["K", "3d", 0.0424, 0.4636, 0], ["K", "3d", 0.2672, 0.2194, 0.4714], ["Hg", "1a", 0, 0, 0.004], ["Hg", "1b", "1/3", "2/3", 0.5429], ["Hg", "1c", "2/3", "1/3", 0.64], ["F", "1a", 0, 0, 0.6641], ["F", "1b", "1/3", "2/3", 0.1996], ["F", "3d", 0.043, 0.2165, 0.21], ["F", "3d", 0.1804, 0.7412, 0.7423], ["F", "3d", 0.4556, 0.255, 0.8384], ["F", "3d", 0.5267, 0.1211, 0.4455]], "relaxed_in": "r²SCAN", "starting_structure": "a calculated one from the Alexandria database"}, "ground_state": {"method": "r²SCAN", "program": "dft", "energy_above_hull_meV_per_atom": 67}, "notes_on_the_results": {"notes": ["By their coarse meshes of k-points, the list's energies can be several meV off.", "The lowest orders that were compared lie within 1 meV per magnetic atom of each other, so in this method the crystal would order only below about 10 K, if at all, unless other pairs of spins couple more strongly.", "The magnetic order is undecided, since the lowest states are too close to rank with confidence. One of them has opposed spins and no net moment, and the values are for another.", "This is the lowest state found from five collinear starts. The list's distances and energies, per magnetic atom, are from rougher runs with fewer k-points, on the structure relaxed from parallel spins. With the full k-points, and relaxed only where that promised a gain, the best other state lies within 0.1 meV per magnetic atom of it. The list leaves out the state without moments, which lies at +607. The atoms that count as magnetic here are 1/3 of the Hg.", "At its size, the gap in r²SCAN is typically 20 to 40% too narrow, by our tests, and can be under half the real one."]}}